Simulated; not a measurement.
{"formula": "Co(OH)2", "space_group": "C2/m", "property": "refractive index and optical absorption", "method": {"name": "r²SCAN+U+rVV10 by independent particles, moved to HSE06's gap, without excitons, local fields, phonons or spin–orbit coupling", "program": "dft", "known_error": "We have no test on magnets, and in our tests on 54 other crystals with direct gaps over 1.2 eV, it missed the refractive index measured below the gap by 3% on average."}, "notes": ["In a magnet one shift for all transitions is crude, and those within an ion's own shell, which colour many such crystals, are missing. Local fields would lower the index and the absorption most for light polarised perpendicular to its layers. In our tests on four layered semiconductors, that index less the one within the layers was 0.2 to 0.6 too high, so a large birefringence may be half the real one, and a small one many times too small or of the wrong sign.", "The onsets share the error of HSE06's gap. In our tests on 44 magnetic insulators of 3d metals, HSE06 missed the measured gap, mostly an edge of absorption, by 0.7 eV on average, and was usually too wide.", "The remaining notes are on the crystal's structure and ground state.", "In our tests on oxides, the gap in r²SCAN with a U missed measured ones by 0.5 eV on average, and was about as often too wide as too narrow.", "r²SCAN+U+rVV10 can choose the wrong magnetic order, or give one to a crystal that really has none.", "With a U, an order of the d orbitals can distort a crystal far more than it really does."], "values": {"refractive_index_at_long_wavelengths": 1.75, "electronic_permittivity": 3.07, "refractive_index_at_589_nm": 1.77, "refractive_index_at_589_nm_by_polarisation": {"at 25° from c": 1.76, "at 26° from a": 1.78, "along b": 1.79}, "birefringence_at_long_wavelengths": 0.023, "birefringence_at_589_nm": 0.031, "abbe_number": 46, "onset_of_direct_absorption_at_1_per_μm_eV": 4.75, "onset_above_band_gap_eV": 0.43, "onset_of_direct_absorption_at_10_per_μm_eV": 5.98, "direct_absorption_at_589_nm_per_μm": 0, "efficiency_of_an_ideal_solar_cell_0.5_μm_thick_by_direct_absorption_percent": 0.0}, "structure": {"cell": {"a": 5.503, "b": 3.165, "c": 4.53, "beta": 91.09}, "sites": [["Co", "2a", 0, 0, 0], ["O", "4i", 0.3349, 0, 0.7691], ["H", "4i", 0.3355, 0, 0.5563]], "relaxed_in": "r²SCAN+U+rVV10 (U = 2.3 eV on Co)", "starting_structure": "a calculated one from the Materials Project"}, "ground_state": {"method": "r²SCAN+U+rVV10", "program": "dft", "energy_above_hull_meV_per_atom": 0, "magnetic_order": "antiferromagnetic"}, "notes_on_the_results": {"notes": ["Every transition is moved up by 1.13 eV, which makes the least direct gap 4.33 eV, as in HSE06. That is also its band gap.", "The transition across r²SCAN+U+rVV10's least direct gap is forbidden or nearly so: its Kane energy 2|p|²/m is under 0.01 eV. The first transition at that point whose mean Kane energy is 1 eV or more lies 1.68 eV higher.", "Direct absorption that is under 1 per μm, but can still matter in a thick piece, begins at the least direct gap of 4.33 eV.", "Some polarisation reaches 1 per μm at 4.71 eV, and at 5.37 eV all of them do, a spread of 0.66 eV. The first polarisation lies at 3° from a and the last along c, 85° apart.", "Up to 11 eV, the mean ε₂, smoothed, has a peak of 3.3 at 9.1 eV.", "The remaining notes are on the crystal's structure and ground state.", "The crystal's relaxation began in space group P-3m1 with 5 atoms in the primitive cell, and didn't keep that symmetry."]}, "run_times": {"this_property": ["HSE06 single point with band energies (10 atoms, 60 k-points, bands at 4 k-points, spin-polarised): 10 s on 16 vCPUs (AMD EPYC).", "r²SCAN+U+rVV10 single point with independent-particle optics, 2 runs (10 atoms, 480 k-points, spin-polarised): 24 s (1 k-point for the optics, 25 empty bands) and 2.0 min (33 empty bands) on 16 vCPUs (AMD EPYC).", "Together these used 41 vCPU-minutes."]}}